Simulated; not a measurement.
{"formula": "Li2FeO3", "space_group": "C2", "property": "band gap", "method": {"name": "HSE06, without phonons or spin–orbit coupling", "program": "dft", "known_error": "In our tests on 44 magnetic insulators of 3d metals, HSE06 missed the measured gap, mostly an edge of absorption, by 0.7 eV on average, and was usually too wide."}, "notes": ["Whether the gap is direct is judged in the zone of the magnetic cell, which is twice as large as the crystal's primitive cell and folds its bands.", "The remaining notes are on the crystal's structure and ground state.", "r²SCAN+U can choose the wrong magnetic order, or give one to a crystal that really has none."], "values": {"band_gap_eV": 2.15, "gap_type": "indirect", "least_direct_gap_eV": 2.2, "sizes_of_the_largest_moments_within_atomic_spheres_μB": {"Fe": 4.0, "O": 0.12}}, "structure": {"cell": {"a": 5.009, "b": 8.672, "c": 5.01, "beta": 109.6}, "sites": [["Li", "2a", 0, 0, 0], ["Li", "2a", 0, 0.3179, 0], ["Li", "2a", 0, 0.6439, 0], ["Li", "2b", 0, 0.4848, 0.5], ["Fe", "2b", 0, 0.1524, 0.5], ["Fe", "2b", 0, 0.8191, 0.5], ["O", "4c", 0.22, 0.9945, 0.7313], ["O", "4c", 0.2322, 0.1579, 0.2771], ["O", "4c", 0.2382, 0.3011, 0.7287]], "relaxed_in": "r²SCAN+U (U = 2.5 eV on Fe)", "starting_structure": "a calculated one from the Materials Project"}, "ground_state": {"method": "r²SCAN+U", "program": "dft", "energy_above_hull_meV_per_atom": 0, "band_gap_eV": 1.11, "magnetic_order": "antiferromagnetic"}, "run_times": {"this_property": ["HSE06 single point with band energies (24 atoms, 32 k-points, bands at 7 k-points, spin-polarised): 62 s on 16 vCPUs (Intel Xeon)."]}}